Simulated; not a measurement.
{"formula": "Fe4Al13", "space_group": "C2/m", "property": "sound speeds, the Debye temperature, and rough estimates of the thermal conductivity", "method": {"name": "Christoffel's equation for sound, starting from the crystal as relaxed in MS2", "program": "VASP 6.6.1", "in_general": "The elastic constants, from strained cells in the ground state's own method, give the speeds and the Debye temperature. Cahill's model gives the conductivity of a glass, and Slack's formula a rough one for the crystal, with no scattering calculated and the anharmonicity guessed from Poisson's ratio. In our test on 51 measured crystals, with r²SCAN's elastic constants, Slack's was typically off by a factor of 2.6, either way. The ground state's own program gives the stresses. Our own scripts fit the elastic constants to them, and apply the published formulas."}, "structure": {"cell": {"a": 15.295, "b": 8.009, "c": 12.318, "beta": 107.81}, "sites": [["Fe", "4i", 0.0952, 0, 0.5141], ["Fe", "4i", 0.098, 0, 0.8775], ["Fe", "4i", 0.4081, 0, 0.5113], ["Fe", "4i", 0.4151, 0, 0.1184], ["Fe", "8j", 0.1802, 0.2958, 0.2236], ["Al", "2a", 0, 0, 0], ["Al", "4h", 0, 0.2547, 0.5], ["Al", "4i", 0.021, 0, 0.6718], ["Al", "4i", 0.1758, 0, 0.2195], ["Al", "4i", 0.1949, 0, 0.7294], ["Al", "4i", 0.2584, 0, 0.5408], ["Al", "4i", 0.262, 0, 0.9684], ["Al", "4i", 0.4145, 0, 0.7122], ["Al", "4i", 0.4257, 0, 0.92], ["Al", "4i", 0.4336, 0, 0.3265], ["Al", "8j", 0.0074, 0.2341, 0.1697], ["Al", "8j", 0.1314, 0.2131, 0.3903], ["Al", "8j", 0.1372, 0.2195, 0.023], ["Al", "8j", 0.1779, 0.2792, 0.8346], ["Al", "8j", 0.1859, 0.2833, 0.6117]], "relaxed_in": "MS2", "starting_structure": "a calculated one from the Materials Project"}, "values": {"longitudinal_sound_speed_of_a_polycrystal_in_km/s": null, "shear_sound_speed_of_a_polycrystal_in_km/s": null, "Debye_mean_of_the_sound_speeds_in_km/s": null, "highest_sound_speed_in_any_direction_in_km/s": null, "lowest_sound_speed_in_any_direction_in_km/s": null, "acoustic_impedance_of_a_polycrystal_in_MRayl": null, "Debye_temperature_from_the_elastic_constants_in_K": null, "least_lattice_thermal_conductivity_at_300_K_by_Cahill's_model_in_W/(m_K)": null, "lattice_thermal_conductivity_at_300_K_by_Slack's_formula_in_W/(m_K)": null}, "notes_on_the_results": {"notes": ["Sound, from the elastic constants by VASP's MS2: not settled, since a strained cell's calculation failed."]}, "run_times": {"this_calculation": ["The learned potential PET-OMat, finite-difference Hessian to precondition DFT's relaxation, 5 runs (51 atoms): 13 to 24 s each on 4 vCPUs, summing to 84 s.", "VASP, MS2 relaxation, 2 runs (51 atoms, 30 k-points, spin-polarised): 11 h (10 steps) and 18 h (20 steps) on 32 vCPUs (AMD EPYC).", "VASP, MS2 single point, 2 runs (51 atoms, 72 k-points, spin-polarised): 76 min to 7.3 h each on 32 vCPUs.", "VASP, MS2 relaxation in a fixed cell for the elastic constants, unfinished (51 atoms, 144 k-points, spin-polarised): 5.0 h on 32 vCPUs (Intel Xeon).", "Together these used 1353 vCPU-hours."]}}